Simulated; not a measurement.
{"formula": "Mg3Al14O24", "space_group": "Cm", "property": "point defect", "of": {"defect": "F on O's site", "site": ["O", "2a", 0.2669, 0, 0.6333]}, "method": {"name": "HSE06 supercell at one k-point, with the atoms held where r²SCAN left them after a search in PBEsol, and corrected for its size", "program": "VASP 6.6.1, with our DFT code for the band gap and the permittivities, and pydefect 0.10.1 for the correction", "known_error": "Twenty donors' levels were 0.13 eV from measured ones on average, but the eight deeper than 0.1 eV were 0.3 off and the worst 1.2."}, "notes": ["Charges from +1 to −1 were calculated, in a supercell of 82 atoms whose images lie 9.7 Å apart. There, at one mean-value k-point, away from Γ, VASP relaxed 14 defect structures with PBEsol, and then, with r²SCAN, the best at each charge that the defect held. A relaxation stops, often at its first step in the second functional, once it is predicted to gain under 4 meV more in the first or 8 meV in the second, and that gain is counted. One that runs out of steps may have up to 50 meV left. The size correction (after Kumagai and Oba) uses a static permittivity of 8.1 to 8.6 by axis. Of three sites it is on the one that is lowest at a charge of +1, by 0.96 and 1.53 eV in PBEsol. Its other charges were started only there, and on another site its levels may differ. Of the 18 sites that O has, only three were calculated.", "Only the nearest neighbours are listed, so longer bonds may be left out.", "The remaining notes are on the crystal's structure and ground state.", "The gap in r²SCAN is typically 20 to 30% too narrow, by our tests."], "caution": "Some of these results are doubtful; see the notes after them.", "values": {"host_band_gap_eV": 6.43, "stable_charges": null, "transition_levels": [{"charges": "+1/-1", "above_valence_band_eV": null, "below_conduction_band_eV": null}]}, "structure": {"cell": {"a": 18.573, "b": 5.679, "c": 8.019, "beta": 114.62}, "sites": [["Mg", "2a", 0, 0, 0], ["Mg", "2a", 0.1724, 0, 0.4174], ["Mg", "2a", 0.5067, 0, 0.755], ["Al", "2a", 0.0913, 0, 0.7106], ["Al", "2a", 0.3333, 0, 0.3383], ["Al", "2a", 0.4166, 0, 0.0467], ["Al", "2a", 0.588, 0, 0.2076], ["Al", "2a", 0.668, 0, 0.672], ["Al", "2a", 0.752, 0, 0.3736], ["Al", "2a", 0.8396, 0, 0.0851], ["Al", "2a", 0.9195, 0, 0.5448], ["Al", "4b", 0.004, 0.2481, 0.3804], ["Al", "4b", 0.1732, 0.2453, 0.0374], ["Al", "4b", 0.3337, 0.242, 0.7231], ["O", "2a", 0.0773, 0, 0.462], ["O", "2a", 0.0963, 0, 0.953], ["O", "2a", 0.2467, 0, 0.1356], ["O", "2a", 0.2669, 0, 0.6333], ["O", "2a", 0.4134, 0, 0.8079], ["O", "2a", 0.4235, 0, 0.2989], ["O", "2a", 0.5816, 0, 0.4526], ["O", "2a", 0.5979, 0, 0.9872], ["O", "2a", 0.7517, 0, 0.1263], ["O", "2a", 0.7557, 0, 0.6238], ["O", "2a", 0.9064, 0, 0.7604], ["O", "2a", 0.9242, 0, 0.3048], ["O", "4b", 0.0005, 0.2216, 0.608], ["O", "4b", 0.0052, 0.2798, 0.151], ["O", "4b", 0.1614, 0.2519, 0.7937], ["O", "4b", 0.1711, 0.2807, 0.279], ["O", "4b", 0.3358, 0.2706, 0.4615], ["O", "4b", 0.3471, 0.2528, 0.9654]], "relaxed_in": "r²SCAN", "starting_structure": "a calculated one from the Materials Project"}, "ground_state": {"method": "r²SCAN", "program": "our DFT code", "energy_above_hull_meV_per_atom": 21, "magnetic_order": "none"}, "notes_on_the_results": {"notes": ["VASP then ran HSE06 on three of the defect's structures and on the perfect cell, with the atoms held. Those are the states that were stable in r²SCAN or might become so, and the hybrid hasn't tested any other charge. The valence-band top is the perfect cell's highest level, moved by r²SCAN's step from its k-point to the true top, and the gap of 6.4 eV is HSE06's by our DFT code.", "As the Fermi level rises through the gap, the defect's charge seems to go from +1 to −1. (+1/−1) isn't settled: at a charge of 0, the study in r²SCAN, with self-interaction taken out, traps its electron, and the hybrid binds it less than that study does, and by under 0.6 eV if at all, on a structure from that study. Whatever that state's energy, the charges +1 and −1 cross 6.33 eV above the valence-band top and 0.11 eV below the conduction-band bottom, so the donor level is at least that deep. The charge of −1 may not be stable at all, since the state at a charge of 0 may lie lower.", "Counting from the valence-band top, the study from r²SCAN's energies, in the same gap, has (+1/0) at 6.06 eV. That study's energy at a charge of 0 isn't plain r²SCAN's, whose self-interaction tends to spread a carrier. The trapped electron's energy is taken from its orbital, as calculated in the same structure without that carrier. Not all of that study's levels are settled.", "At a charge of +1, it has 2 Al at 1.94 Å and 1 Mg at 1.95 Å, where O had 2 Al at 1.79 Å and 1 Mg at 1.88 Å. At a charge of −1, it has 2 Al at 1.83 to 2.14 Å and 1 Mg at 1.97 Å, where O had 2 Al at 1.79 Å and 1 Mg at 1.88 Å, and lies 0.6 Å off the site, and one O atom has moved 1.0 Å away from the defect's site.", "With self-interaction taken out, the study in r²SCAN traps an electron 0.38 eV from the conduction-band bottom, at a charge of 0. Methods can differ by half an eV or more on such a carrier, even on one structure.", "These further numbers aren't settled. A state at a charge of 0 isn't counted, since a carrier is bound less than in r²SCAN with its self-interaction taken out. If it is counted, then by HSE06's own states, at +1, 0 and −1, (+1/0) lies 0.33 eV inside the conduction band.", "No starting structure put a second electron into the first one's distortion, so a state with two may lie lower than any here, which would deepen its level or add one.", "HSE06 often makes so wide a gap too narrow, by a few tenths of an eV or, in the widest, by over 2 eV, so levels may lie further from one edge or both than is given, and one just inside the true gap may be missed."]}, "run_times": {"this_property": ["Our DFT code, r²SCAN single point (41 atoms, 24 k-points): 41 s on 4 vCPUs (Intel Xeon).", "Our DFT code, HSE06 single point (41 atoms, 16 k-points): 83 s on 16 vCPUs (AMD EPYC).", "Our DFT code, r²SCAN single point with band energies (41 atoms, 48 k-points, bands at 4 k-points): 14 s on 16 vCPUs (AMD EPYC).", "Our DFT code, r²SCAN DFPT Γ-point phonons, permittivity and Born charges with their ground state (41 atoms, 24 k-points, further k-points of its own for the field's response): 1.9 min on 16 vCPUs (AMD EPYC).", "pydefect, finite-size charge corrections, 18 runs: 2 to 3 s each on 4 vCPUs (AMD EPYC), summing to 38 s.", "Its runs, timed or not, include those on the perfect crystal, and the semilocal search for the defect's structures."]}}